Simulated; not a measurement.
{"formula": "La3NbO4S3", "space_group": "Pna2_1", "property": "spin–orbit splittings at the band edges", "method": {"name": "r²SCAN with spin–orbit coupling", "program": "dft", "known_error": "In our tests on 11 semiconductors with no atom heavier than tellurium, r²SCAN's split-off energies were typically 5% under the measured ones (in Carrier and Wei, arXiv:cond-mat/0403409), while its gaps are usually too narrow, and its spin splittings have had only one test against measurement (Sakano et al., arXiv:1205.3005)."}, "notes": ["The bands, and so the gap, were made self-consistent with spin–orbit coupling, with no atom moved.", "The remaining notes are on the crystal's structure and ground state.", "The gap in r²SCAN is typically 20 to 30% too narrow, by our tests."], "caution": "Some of these results are doubtful; see the notes after them.", "structure": {"cell": {"a": 6.894, "b": 14.616, "c": 7.939}, "sites": [["La", "4a", 0.2201, 0.156, 0], ["La", "4a", 0.2247, 0.9173, 0.2443], ["La", "4a", 0.2319, 0.1664, 0.486], ["Nb", "4a", 0.1724, 0.9258, 0.7578], ["O", "4a", 0.1155, 0.8652, 0.9656], ["O", "4a", 0.126, 0.8883, 0.5311], ["O", "4a", 0.129, 0.0736, 0.2543], ["O", "4a", 0.1414, 0.0565, 0.7387], ["S", "4a", 0.0005, 0.731, 0.2522], ["S", "4a", 0.0351, 0.4903, 0.4595], ["S", "4a", 0.0561, 0.2997, 0.2334]], "relaxed_in": "r²SCAN", "starting_structure": "a guess, made by putting other elements into another crystal's structure, and relaxing or resizing it with learned potentials"}, "values": {"r²SCAN_gap_without_the_coupling_eV": 2.82, "r²SCAN_gap_with_the_coupling_eV": 2.8, "valence_top_at": "Γ", "conduction_bottom_at": "Γ", "valence_spin_splitting_meV": 0, "valence_spin_splitting_coefficient_α_eV_Å": 0.08, "conduction_spin_splitting_meV": 0, "conduction_spin_splitting_coefficient_α_eV_Å": "under 0.05"}, "ground_state": {"method": "r²SCAN", "program": "dft", "energy_above_hull_meV_per_atom": 0, "magnetic_order": "none"}, "notes_on_the_results": {"notes": ["Without the coupling, the valence edge at Γ has three levels within 48 meV. With it, the second pair of levels there lies 26 meV lower than the first, and the third 91 meV lower. The closest fit to one threefold level has a split-off energy of 70 meV. That doesn't count as a value, since without the coupling another level lies only 166 meV beyond them, and may be among those pairs.", "Without the coupling, the conduction edge isn't a threefold level that lies clear of the other bands, so it gets no split-off energy.", "Spins at the valence edge: the band's two branches lie within 1 meV of each other. Near Γ they part by 2αk, with a linear coefficient α of 0.08 eV Å along [1 0 0] and next to nothing across it. The spins keep mostly to one axis, along [0 1 0]. Their component along it makes up 100% of their squared length, with each direction of k weighted by its splitting squared. Rashba's pattern makes up 49% of the spins' squared length, with the same weights.", "Spins at the conduction edge: the band's two branches lie within 1 meV of each other. Near Γ they have no splitting that is linear in k, or one with a coefficient under 0.05 eV Å. The fit gives about 0.030, which is too small to be resolved here."]}, "run_times": {"this_property": ["r²SCAN+SOC single point with band energies (44 atoms, 18 k-points, with a search for the band edges over many further k-points): 9.0 min on 16 vCPUs (AMD EPYC)."]}}